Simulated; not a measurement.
{"formula": "TiTaRh", "space_group": "C2/m", "property": "optical response and colour of a metal", "method": {"name": "r²SCAN", "program": "dft", "known_error": "In our tests on 21 metals, its reflectance near 633 nm missed the measured one by 4 percentage points in the median, but by 19 to 28 in copper, TiN and AuAl₂, and in an earlier test by 38 in VN."}, "notes": ["The spectrum is that of independent particles, without local fields or spin–orbit coupling. The free electrons' damping isn't calculated, but taken as 0.1 eV. The transitions between bands are smeared by 0.1 eV, and their lifetimes, which would smooth peaks and dips, are left out.", "A reflectance is a flat surface's at normal incidence, and the colour is that of its mirror reflection in daylight. They and ε are means over polarisations. The film is free-standing and has that mean ε, and the sunlight is AM1.5G. The sphere is far smaller than the wavelength, and a value for a range is a mean over photon energy.", "The lowest plasmon is taken as the first energy at which ε₁ rises through zero with an ε₂ under 2, or under 5 if that zero is sharp. The strongest peak of energy loss can lie far higher. Over 8 eV ε₁ often grazes zero, so the plasmon can be many eV wide, and another zero could have counted. Its energy hasn't been tested against measurement."], "values": {"unscreened_plasma_energy_of_free_electrons_eV": 4.72, "least_unscreened_plasma_energy_over_polarisations_eV": 3.94, "polarisation_of_plasmon_and_onset": "in the direction in which the crystal conducts best", "lowest_plasmon_eV": 16.18, "interband_onset_eV": null, "reflectance_percent": {"450 nm": 55, "550 nm": 56, "633 nm": 55, "650 nm": 56}, "permittivity_at_633_nm": {"ε1": 3.6, "ε2": 26}, "interband_ε2": {"0.5 eV": 52, "0.75 eV": 43, "1 eV": 47, "1.25 eV": 32, "1.5 eV": 25, "2 eV": 25, "3 eV": 17, "5 eV": 12}, "colour_CIELAB": {"L*": 79, "a*": -1, "b*": 0, "C*": 1}, "sunlight_absorbed_by_an_opaque_piece_percent": 40, "daylight_through_a_10_nm_film_percent": 17, "width_of_hyperbolic_range_eV": 0.0, "absorption_of_a_small_sphere_in_water_um2_per_um3": {"400 to 700 nm": 11, "700 to 1350 nm": 4.6}, "mean_interband_ε2_from_800_to_2500_nm": 39}, "structure": {"cell": {"a": 10.267, "b": 3.148, "c": 6.234, "beta": 107.72}, "sites": [["Ti", "4i", 0.3402, 0, 0.1667], ["Ta", "4i", 0.3366, 0, 0.671], ["Rh", "2a", 0, 0, 0], ["Rh", "2c", 0, 0, 0.5]], "relaxed_in": "r²SCAN", "starting_structure": "a calculated one from the Alexandria database"}, "ground_state": {"method": "r²SCAN", "program": "dft", "energy_above_hull_meV_per_atom": 67, "magnetic_order": "none"}, "notes_on_the_results": {"notes": ["The free electrons' plasma energy is 4.72 eV (5.4 along b, 4.7 along c and 3.9 perpendicular to the bc plane). The plasmon is given for light polarised in the direction in which the crystal conducts best. That polarisation's ε₁ first rises through zero at 1.61 eV, but with an ε₂ of 23 that is too damped to count as a plasmon. The lowest zero that is sharp, or has little loss, is the plasmon at 16.18 eV.", "For light polarised in the direction in which the crystal conducts best, the ε₂ of the transitions between bands is already over 1 at 0.3 eV, the lowest energy that is looked at, so no onset is given. A clear window, in which it stays under 1 just above the plasmon, is looked for only where the plasmon lies under 5 eV.", "At 633 nm, depending on the polarisation, the reflectance runs from 54 to 57%, a contrast of 4 points by the unrounded values.", "The absorption of a small sphere of it in water has no strong, clear peak between 0.5 and 5 eV, but rises to 43 μm² per μm³ by 5 eV. The sphere's plasmon needs ε₁ near −3.5 and a small ε₂.", "From 2.34 eV to 4.04 eV, ε₁ is negative for one polarisation and positive for another, and that is the widest of several such stretches. But to count as hyperbolic it has to be larger in size than ε₂ in both, and no such range is 0.05 eV wide. Within that stretch it comes nearest at 2.92 eV, where ε is −3.9 + 19i along b and 3.6 + 16i nearly perpendicular to the bc plane."]}, "run_times": {"this_property": ["r²SCAN single point with independent-particle optics (6 atoms, 756 k-points, 104 bands, k·p interpolation between the k-points): 83 s on 4 vCPUs (AMD EPYC)."]}}